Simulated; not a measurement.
{"formula": "Ba2Ni3Ga5", "space_group": "Ibam", "property": "optical response and colour of a metal", "method": {"name": "r²SCAN", "program": "dft", "known_error": "In our tests on 21 metals, its reflectance near 633 nm missed the measured one by 4 percentage points in the median, but by 19 to 28 in copper, TiN and AuAl₂, and in an earlier test by 38 in VN."}, "notes": ["The spectrum is that of independent particles, without local fields or spin–orbit coupling. The free electrons' damping isn't calculated, but taken as 0.1 eV. The transitions between bands are smeared by 0.1 eV, and their lifetimes, which would smooth peaks and dips, are left out.", "A reflectance is a flat surface's at normal incidence, and the colour is that of its mirror reflection in daylight. They and ε are means over polarisations. The film is free-standing and has that mean ε, and the sunlight is AM1.5G. The sphere is far smaller than the wavelength, and a value for a range is a mean over photon energy.", "The lowest plasmon is taken as the first energy at which ε₁ rises through zero with an ε₂ under 2, or under 5 if that zero is sharp. The strongest peak of energy loss can lie far higher. Over 8 eV ε₁ often grazes zero, so the plasmon can be many eV wide, and another zero could have counted. Its energy hasn't been tested against measurement."], "structure": {"cell": {"a": 11.189, "b": 12.519, "c": 5.792}, "sites": [["Ba", "8j", 0.231, 0.3634, 0], ["Ni", "4a", 0, 0, 0.25], ["Ni", "8j", 0.0846, 0.6363, 0], ["Ga", "4b", 0.5, 0, 0.25], ["Ga", "8g", 0, 0.2242, 0.25], ["Ga", "8j", 0.1321, 0.0952, 0]], "relaxed_in": "r²SCAN", "starting_structure": "a guess, made by putting other elements into a known structure and scaling its cell"}, "values": {"unscreened_plasma_energy_of_free_electrons_eV": 2.9, "least_unscreened_plasma_energy_over_polarisations_eV": 2.09, "polarisation_of_plasmon_and_onset": "along c", "lowest_plasmon_eV": 11.6, "interband_onset_eV": null, "reflectance_percent": {"450 nm": 45, "550 nm": 50, "633 nm": 56, "650 nm": 57}, "permittivity_at_633_nm": {"ε1": -4.5, "ε2": 14}, "interband_ε2": {"0.5 eV": 79, "0.75 eV": 50, "1 eV": 32, "1.25 eV": 27, "1.5 eV": 20, "2 eV": 13, "3 eV": 11, "5 eV": 6.8}, "plasmonic_quality_−ε1/ε2_at_633_nm": 0.32, "colour_CIELAB": {"L*": 76, "a*": 2, "b*": 5, "C*": 5}, "sunlight_absorbed_by_an_opaque_piece_percent": 41, "daylight_through_a_10_nm_film_percent": 33, "width_of_hyperbolic_range_eV": 0.0, "absorption_of_a_small_sphere_in_water_um2_per_um3": {"400 to 700 nm": 21, "700 to 1350 nm": 6.0}, "mean_interband_ε2_from_800_to_2500_nm": 38}, "ground_state": {"method": "r²SCAN", "program": "dft", "energy_above_hull_meV_per_atom": 154, "magnetic_order": "none"}, "notes_on_the_results": {"notes": ["The free electrons' plasma energy is 2.90 eV (2.1 along a, 2.9 along b and 3.6 along c). The plasmon is given for light polarised along c, where the crystal conducts best. With the transitions between bands, the lowest plasmon lies at 11.60 eV, where that polarisation's ε₁ rises through zero and ε₂, with the free electrons' part, is 0.67.", "For light polarised along c, the ε₂ of the transitions between bands is already over 1 at 0.3 eV, the lowest energy that is looked at, so no onset is given. A clear window, in which it stays under 1 just above the plasmon, is looked for only where the plasmon lies under 5 eV.", "At 633 nm, depending on the polarisation, it reflects 57% along a, 54% along b and 57% along c, a contrast of 3 points.", "The absorption of a small sphere of it in water has no strong, clear peak between 0.5 and 5 eV, but rises to 68 μm² per μm³ by 5 eV. The sphere's plasmon needs ε₁ near −3.5 and a small ε₂.", "From 2.46 eV to 5.14 eV, ε₁ is negative for one polarisation and positive for another. But to count as hyperbolic it has to be larger in size than ε₂ in both, and no such range is 0.05 eV wide. Within that stretch it comes nearest at 2.72 eV, where ε is 2.1 + 8.6i along a, −1.3 + 11i along b and −3.7 + 13i along c."]}, "run_times": {"this_property": ["r²SCAN single point with independent-particle optics (20 atoms, 160 k-points, 80-point k-mesh for the optics, 307 bands, k·p interpolation between the k-points): 2.1 min on 16 vCPUs (Intel Xeon)."]}}